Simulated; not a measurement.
{"property": "XPS core-level shifts at a defect", "host": "quartz-type GeO₂", "formula": "GeO2", "space_group": "P3_121", "defect": "a vacancy of Ge next to an interstitial H", "symbol": "v_Ge–H_i(-3)", "charge": -3, "series": ["Core-level shifts of the host's atoms around an interstitial guest next to a vacancy of Ge in quartz-type GeO₂"], "method": "Every value is calculated by DFT, and not measured, in the plane-wave PAW program VASP 6.6.1. The cell has 126 sites, on a lattice from r²SCAN in our DFT code, with one mean-value k-point, a cutoff of 410 eV, a finer grid for the density than usual and the PAW files Ge_d_GW, H and O. The start is the lowest state of this charge in an earlier search of many sites, shapes and spins, in r²SCAN and HSE06. Its relaxation is in the meta-GGA r²SCAN, as a closed shell. That state's bonds, charges and core levels are used to choose at most three atoms, within 5.5 Å of the defect. On that structure, r²SCAN, the screened hybrid HSE06 and the GGA PBEsol give each one's binding energy as the difference of two total energies (ΔSCF), without and with a whole core hole. Its electron leaves the cell, the valence electrons relax, and the atoms and the other core electrons are held. The hole has no spin, and there is no spin–orbit coupling. Such an energy holds a constant of the PAW file, so only its shift is given, from a reference in the same supercell. Our own code aligns each cell with the perfect one by its far atoms' core levels, and takes out the potential of a charged defect's images, as Kumagai and Oba's point charges (Phys. Rev. B 89, 195205) in the crystal's calculated static permittivity. Bader charges are from critic2, with the smooth valence density summed in the whole density's basins, so they can differ from all-electron ones. The warm-ups start from neutral atoms' density, which in a charged cell draws a harmless warning from VASP's mixer (BRMIX).", "definitions": "A positive shift is to a higher binding energy. It's that between two peaks of one sample, with one Fermi level, in the limit of few defects. A defect that moves the Fermi level also moves all the peaks together, which isn't counted. A charged defect's own potential is counted, with no screening by free carriers or by a nearby defect of the other sign. The initial-state part is from the Kohn–Sham core level in the ground state, and the screening part is the rest, which is negative where the electrons screen the hole better than at the reference. The final state is the one that an SCF with a closed shell reached, and there are no satellites, widths or intensities. Few atoms lie beside a dilute defect, so a shift doesn't show that its peak could be seen. A small v is a vacancy.", "lab_check": "This method missed its lab check, whose mark was a mean miss of 25%. On 36 shifts of a host's atom with one or two known bonds changed, r²SCAN's mean miss was 0.63 eV, or 56% of the measured shifts' mean size (59% in HSE06 and 52% in PBEsol). Of the 34 that were measured at 0.3 eV or more, it gave 33 the right sign and 1 almost no shift, but it gave the smaller shift of Si–H in silicon the wrong sign. All are lines of O, C, Si, Ge or As, so no metal's line was checked, and none was measured at a lone defect in a bulk crystal. They are of the same bond at a surface, at an interface or in a film, where its strain, screening and charge differ. Our shift was too large in 13 of the 14 where our defect was charged (mostly O–H), and too small in 15 of the 22 where it was neutral. On 6 shifts between two forms of a guest, mostly in heavily doped or implanted samples, r²SCAN's mean miss was 2.55 eV (89%), with every sign right. Most of that miss is from two shifts in SiO₂ between forms of opposite charge, which it made about 2.5 times too large.", "known_error": "In our tests in r²SCAN, a cell about twice as large moved 35 shifts at 16 charged defects by a mean 0.02 eV (1.5% of their mean size) and at most 0.08, and 12 shifts at 6 neutral ones by a mean 0.04 eV (6%) and at most 0.15, at a deep defect in silicon. A cutoff of 600 eV with harder PAW files for the light elements moved 20 shifts by a mean 0.01 eV (0.7%). Like atoms' core levels in the perfect cells differ by up to 0.04 eV, and mostly by under 0.01, so a shift of under 0.1 eV means little. Searching 61 defects again, with three times the random moves, found a lower state at 7 of their 183 stable charges (4%).", "notes": ["In r²SCAN the core levels of the atoms far from v_Ge–H_i(-3) scatter by 0.18 eV, so its alignment is less sure, and any error in that moves all its shifts alike.", "H has no core level."], "lines": [{"line": "O 1s", "atom": "O4", "which": "an O that is bonded to H, and is on or near a site of its own, 1.1 Å from the nearest part of the defect", "neighbours_in_r²SCAN": "1 H at 1.06 Å and 1 Ge at 1.72 Å", "Bader_charge_in_r²SCAN_e": -1.27, "against": "the line of O in the perfect crystal", "shift_eV": {"r²SCAN": -2.35, "HSE06": -2.42, "PBEsol": -2.33}, "agreement_between_methods": "The three methods agree on the sign. They span 0.09 eV, or 4% of their mean size.", "parts_in_r²SCAN_eV": {"initial_state": -2.59, "screening": 0.24}, "alignment_and_images_included_in_r²SCAN_eV": -1.58, "reference_sites_in_r²SCAN": [{"neighbours": "2 Ge at 1.75 to 1.76 Å", "Bader_charge_e": -1.26}]}, {"line": "Ge 2p", "atom": "Ge8", "which": "the Ge whose bonds the defect changes most, or one of several such, which is on or near a site of its own, 1.9 Å from the nearest part of the defect", "neighbours_in_r²SCAN": "5 O at 1.78 to 1.92 Å and 1 Ge at 2.69 Å", "Bader_charge_in_r²SCAN_e": 2.49, "against": "the line of Ge in the perfect crystal", "shift_eV": {"r²SCAN": -2.03, "HSE06": -2.06, "PBEsol": -2.03}, "agreement_between_methods": "The three methods agree on the sign. They span 0.03 eV, or 1% of their mean size.", "parts_in_r²SCAN_eV": {"initial_state": -1.94, "screening": -0.09}, "alignment_and_images_included_in_r²SCAN_eV": -1.44, "reference_sites_in_r²SCAN": [{"neighbours": "4 O at 1.75 to 1.76 Å", "Bader_charge_e": 2.52}]}, {"line": "O 1s", "atom": "O5", "which": "of the O at and around the defect, the one with the largest initial-state shift, which is on or near a site of its own, 1.5 Å from the nearest part of the defect", "neighbours_in_r²SCAN": "1 Ge at 1.69 Å", "Bader_charge_in_r²SCAN_e": -1.22, "against": "the line of O in the perfect crystal", "shift_eV": {"r²SCAN": -3.87, "HSE06": -3.99, "PBEsol": -3.75}, "agreement_between_methods": "The three methods agree on the sign. They span 0.24 eV, or 6% of their mean size.", "parts_in_r²SCAN_eV": {"initial_state": -3.64, "screening": -0.23}, "alignment_and_images_included_in_r²SCAN_eV": -1.58, "reference_sites_in_r²SCAN": [{"neighbours": "2 Ge at 1.75 to 1.76 Å", "Bader_charge_e": -1.26}]}], "structure_in_r²SCAN": {"shape": "One O lies between the sites, with 2 Ge at 1.74 to 1.93 Å. One H lies between the sites, with 1 O at 1.06 Å. One O lies between the sites, with 2 Ge at 1.74 to 1.92 Å. A 2-fold site of O is empty, 1.16 Å from the O, 2.50 Å from the H and 3.85 Å from the O. A 4-fold site of Ge is empty, 2.82 Å from the O, 1.06 Å from the H and 2.88 Å from the O. A 2-fold site of O is empty, 3.79 Å from the O, 2.51 Å from the H and 1.21 Å from the O.", "largest_force_eV_per_Å": 0.02, "nearest_and_most_shifted_atoms": {"columns": "atom, x, y and z (Å from the defect's middle), Bader charge (e), and initial-state shift (eV; Ge 2p and O 1s) from its own site in the perfect crystal, or for one of the defect's own atoms from its reference", "rows": ["O1 2.449 -0.427 -0.398 -1.22 -2.70", "H2 -0.785 -1.534 0.176 +0.69 –", "O3 -1.648 1.952 0.337 -1.22 -2.69", "O4 -0.654 -1.604 1.226 -1.27 -2.59", "O5 -1.006 -1.426 -1.270 -1.22 -3.64", "Ge6 -2.253 1.596 1.930 +2.43 -1.83", "Ge7 2.455 -1.133 -1.992 +2.43 -1.88", "Ge8 -2.747 3.510 0.106 +2.49 -1.94", "Ge9 4.353 -0.597 -0.169 +2.49 -1.92", "Ge10 0.405 -2.850 1.754 +2.49 -1.76", "O11 4.197 -1.453 -1.814 -1.26 -2.25", "O12 -3.406 2.944 1.768 -1.27 -2.18", "O13 -1.316 4.288 -0.709 -1.24 -2.02", "O14 4.319 1.026 0.650 -1.23 -2.01", "Ge15 -2.576 -1.105 -1.800 +2.44 -2.33", "O16 4.327 -1.739 1.220 -1.27 -1.79"]}, "primitive_cell_Å": ["4.9873 0.0000 0.0000", "-2.4936 4.3191 0.0000", "0.0000 0.0000 5.6746"], "supercell_matrix": [[0, 1, -2], [2, -1, 0], [-3, -2, 0]], "nearest_image_Å": 12.4}, "run_times": ["r²SCAN relaxation in VASP, with core levels and a triplet's single point (126 atoms): 1,897 s on 16 vCPUs (AMD EPYC).", "r²SCAN relaxation of the perfect cell in VASP, with core levels (126 atoms): 855 s on 16 vCPUs (AMD EPYC).", "r²SCAN single point in VASP, and its Bader charges in critic2, 2 runs (126 atoms): 360 to 512 s each on 16 vCPUs (AMD EPYC, Intel Xeon).", "r²SCAN single points without a core hole and with each, in VASP, from a semilocal warm-up, 3 runs (126 atoms): 599 to 1,208 s each on 16 vCPUs (AMD EPYC).", "HSE06 single point without a core hole, in VASP, from a semilocal warm-up, 2 runs (126 atoms): 1,327 to 1,922 s each on 16 vCPUs (AMD EPYC).", "HSE06 single point with a core hole, in VASP, from a semilocal warm-up, 5 runs (126 atoms): 1,204 to 1,729 s each on 16 vCPUs (AMD EPYC, Intel Xeon).", "PBEsol single points without a core hole and with each, in VASP, from a semilocal warm-up, 3 runs (126 atoms): 282 to 626 s each on 16 vCPUs (AMD EPYC).", "PBEsol single point without a core hole, in VASP, from a semilocal warm-up (126 atoms): 123 s on 16 vCPUs (AMD EPYC)."]}